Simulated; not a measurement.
{"formula": "CrSi2", "space_group": "P6_222", "property": "point defect", "of": {"defect": "P on Si's site"}, "method": {"name": "r²SCAN supercell at one k-point, searched from several starting structures in PBEsol, corrected for its size, and set against HSE06's band edges", "program": "VASP 6.6.1, with our DFT code for the band edges and the permittivity, and pydefect 0.10.1 for the correction", "known_error": "Twenty donors' levels were 0.15 eV from measured ones on average, but the seven deeper than 0.1 eV were 0.4 off and the worst 1.4; formation energies were 0.5 eV off for Schottky and Frenkel pairs, nearly all in halides, and a like calculation of neutral oxygen vacancies was 0.8 eV off."}, "notes": ["Charges from +1 to −1 were calculated, in a supercell of 72 atoms whose images lie 9.9 Å apart. There, at one mean-value k-point, away from Γ, VASP relaxed seven defect structures with PBEsol, and then, with r²SCAN, the best at each charge that the defect held. A relaxation stops, often at its first step in the second functional, once it is predicted to gain under 4 meV more in the first or 8 meV in the second, and that gain is counted. One that runs out of steps may have up to 50 meV left. The size correction (after Kumagai and Oba) uses a static permittivity of 49 to 56 by axis.", "A DX centre isn't ruled out, since the search has missed that deep state of charge −1 in other such donors. Only the nearest neighbours are listed, so longer bonds may be left out.", "The remaining notes are on the crystal's structure and ground state.", "A real form can lie above another if it is made at high pressure or temperature. DFT can also misrank two forms, as r²SCAN puts rutile above anatase, and hcp Co above bcc.", "r²SCAN puts the magnetic metals Cr, Fe and Co too low in energy beside many of their compounds, so one that has been made can seem unstable, most of all where that element is among its competing phases.", "In an intermetallic compound, boride, carbide or silicide of a transition metal, the gap in r²SCAN can be too wide as well as too narrow."], "caution": "The crystal's structure or ground state is in some doubt; see the notes after the results.", "values": {"host_band_gap_eV": 1.38, "stable_charges": [1, 0], "further_charges_may_be_stable": true, "transition_levels": [{"charges": "+1/0", "above_valence_band_eV": 1.37, "below_conduction_band_eV": 0.0, "kind": "shallow donor"}], "formation_energy_with_fermi_level_at_valence_band_top_eV": {"+1": 0.41, "0": 1.79}, "formation_energy_with_fermi_level_in_mid_gap_eV": 1.1, "growth_for_these_energies": {"favours_the_defect": "most", "chemical_potentials_from_elements_at_0_K_eV": {"P": -0.4, "Si": 0.0}, "in_equilibrium_with": ["elemental Si", "solid CrP from the Materials Project"]}}, "structure": {"cell": {"a": 4.365, "c": 6.314}, "sites": [["Cr", "3c", 0.5, 0, 0], ["Si", "6i", 0.1662, 0.3324, 0]], "relaxed_in": "r²SCAN", "starting_structure": "a measured one from the Crystallography Open Database"}, "ground_state": {"method": "r²SCAN", "program": "our DFT code", "energy_above_hull_meV_per_atom": 21, "magnetic_order": "none"}, "notes_on_the_results": {"notes": ["Aligned by the mean electrostatic potential, HSE06's valence-band top lies 0.40 eV below r²SCAN's, and its conduction-band bottom 0.38 eV above r²SCAN's, whose gap is 0.60 eV with the supercell's settings. Unless it is said below, a deep level stays put while those edges move, so its depth changes by that edge's shift.", "The level (+1/0) is shallow: no deeper state of its electron was found by a search that began in PBEsol, and a hydrogen-like model with a calculated band mass of 0.97 free-electron masses binds it by under 0.01 eV.", "At a charge of +1, it has 5 Cr at 2.41 to 2.49 Å and 5 Si at 2.46 to 2.56 Å, where Si had 5 Cr at 2.45 to 2.52 Å and 5 Si at 2.45 to 2.52 Å.", "The remaining notes are on the crystal's structure and ground state.", "The crystal lies 21 meV per atom above another structure of this formula, one from the Materials Project in space group I4/mmm."]}, "run_times": {"this_property": ["Our DFT code, r²SCAN single point (9 atoms, 108 k-points): 5 s on 4 vCPUs (AMD EPYC).", "Our DFT code, HSE06 single point with band energies (9 atoms, 180 k-points, bands at 2 k-points): 39 s on 16 vCPUs (AMD EPYC).", "Our DFT code, r²SCAN single point with band energies (9 atoms, 245 k-points, bands at 4 k-points): 5 s on 4 vCPUs (AMD EPYC).", "Our DFT code, r²SCAN DFPT Γ-point phonons, permittivity and Born charges with their ground state (9 atoms, 486 k-points, 486-point k-mesh for the density and further k-points of its own for the field's response): 30 s on 16 vCPUs (AMD EPYC).", "pydefect, finite-size charge corrections, 6 runs: 2 to 3 s each on 4 vCPUs (AMD EPYC), summing to 13 s.", "Its runs, timed or not, include those on the perfect crystal, and any on an element, but not those behind its hull of competing phases."]}}